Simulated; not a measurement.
{"material": "amorphous Sn₆₅Zn₃₅ oxide", "family": "amorphous oxide semiconductors", "design": {"base": "Zn", "second": "Sn", "second_percent": 65, "third": null, "third_percent": 0, "fourth": null, "fourth_percent": 0}, "nominal_atomic_percent": {"O": 62.26, "Sn": 24.53, "Zn": 13.21}, "method": "One cell of this glass, which learned potentials quenched from the melt and DFT then relaxed. One cell's values scatter about the glass's. Springs kept the hot anions from pairing. So fast a quench leaves more disorder than a real glass has, and the composition may really crystallise or unmix. VASP then calculated the cells in r²SCAN+rVV10 at one k-point, without spin. A cell counts as relaxed if no force is over 0.15 eV/Å. A learned potential proposes how the ions follow a strain or a field, and directions in which it slides are pinned. That can leave one cell's modulus a fifth too high. The moduli are Voigt's averages, an upper bound. Neighbours are counted within 1.32 times the cation's usual distance to its three nearest anions, and their means are over the cations. The mean bond length averages each kind of bond's median. The formation energy is from the elements' crystals and molecules, whose runs had their own cutoff and k-meshes, with no correction. The electrons' responses are plain r²SCAN's. ε∞ is from our DFT code, by perturbation theory on a 3×3×3 mesh, with the cells as VASP had relaxed them. The ions' part of κ is VASP's, with Born charges from a finite field at one k-point. The spectrum is VASP's, of independent electrons on a 3×3×3 mesh, with the empty bands raised by HSE06's shift. Tauc's line is fitted where α is 30,000 to 200,000 per cm, and no gap is given where it ends well below the cells' lowest transitions. The index is at 633 nm, from our DFT code's ε∞, with that spectrum's dispersion.", "check_against_measurements": {"summary": "Against measurements on dense films and bulk glasses of oxides and oxynitrides, this method's mean error, and its root-mean-square error in a change, were: density 1% low and 5% (45 cases); Young's modulus 18% low and 21% (29 cases); index 1% high and 3% (34 cases); dielectric constant κ 3% low and 37% (76 cases); Tauc gap 13% low and 23% (31 cases, and 1 with no value). Over amorphous materials of all sorts, they were 1% high and 2% for 50 bond lengths, and 1% high and 13% for 53 coordination numbers. No formation energy or thermal conductivity was compared. Those cases had ε∞ from VASP's finite field at one k-point, so the index and κ with our DFT code's ε∞ haven't been compared with measurements.", "properties": {"density": {"bar": "met", "least_change_taken_as_resolved": "12%"}, "Young's modulus": {"bar": "missed, with an error in a change of 21% (23% among films), against a bar of 11% and 64% for predicting no change", "least_change_taken_as_resolved": "26%"}, "refractive index": {"bar": "missed, with an error in a change of 4.1% among films, against a bar of 3.5% and 19% for predicting no change", "least_change_taken_as_resolved": "7%"}, "dielectric constant κ": {"bar": "missed, with an error in a change of 37% (45% among films), against a bar of 15% and 90% for predicting no change", "least_change_taken_as_resolved": "57%"}, "mean bond length": {"bar": "missed, with an error in a change of 2.7% among films, against a bar of 2% and 22% for predicting no change", "least_change_taken_as_resolved": "4%"}, "mean coordination number": {"bar": "missed, with an error in a change of 13% (15% among films), against a bar of 10% and 69% for predicting no change", "least_change_taken_as_resolved": "17%"}}}, "atoms_in_the_cell": {"O": 61, "Sn": 24, "Zn": 13}, "density_g_per_cm3": 6.454, "youngs_modulus_gpa": 125.346, "mean_coordination": 5.514, "mean_bond_length_angstrom": 2.055, "formation_energy_ev_per_atom": -1.689, "static_dielectric_constant": 16.032, "refractive_index": 2.169, "tauc_gap_ev": 2.076, "bulk_modulus_gpa": 117.066, "shear_modulus_gpa": 47.424, "electronic_dielectric_constant": 4.415, "hse06_gap_between_levels_at_gamma_ev": 1.988, "failures": [], "structure_from_the_learned_potential": {"cubic_cell_side_angstrom": 10.639, "positions_angstrom": {"O": [[8.378, 0.836, 2.36], [1.081, 10.001, 6.129], [6.556, 2.813, 2.824], [4.65, 2.863, 7.972], [10.42, 0.223, 3.905], [6.25, 5.439, 9.282], [1.633, 2.109, 5.596], [0.368, 8.109, 3.766], [7.647, 1.753, 10.286], [6.588, 2.226, 5.746], [3.557, 4.653, 0.785], [1.647, 4.239, 3.782], [2.256, 6.131, 5.466], [0.273, 7.386, 7.174], [7.324, 4.912, 1.121], [6.183, 8.155, 8.952], [2.706, 9.75, 1.732], [8.978, 7.359, 0.221], [9.517, 2.187, 5.843], [10.418, 1.639, 0.114], [3.438, 5.377, 8.572], [7.457, 3.357, 7.862], [1.821, 3.355, 8.989], [4.331, 3.187, 5.346], [5.369, 0.147, 1.128], [0.984, 6.164, 9.389], [10.147, 9.966, 1.014], [3.956, 10.629, 6.431], [1.211, 9.195, 9.101], [7.473, 9.75, 0.157], [6.815, 0.023, 8.102], [4.858, 5.69, 6.338], [10.034, 5.299, 4.846], [0.853, 4.414, 0.892], [1.659, 1.538, 2.465], [3.132, 7.766, 7.543], [3.832, 9.908, 9.394], [5.511, 3.193, 0.063], [6.375, 0.06, 4.031], [9.188, 9.326, 8.682], [0.817, 7.777, 0.658], [8.699, 7.801, 5.836], [3.824, 0.478, 3.813], [6.037, 8.288, 6.254], [8.519, 6.812, 8.319], [3.497, 7.32, 0.127], [9.861, 3.081, 2.757], [5.193, 8.13, 3.771], [2.462, 6.518, 2.528], [8.42, 10.373, 6.098], [4.049, 2.766, 2.578], [5.045, 5.446, 3.448], [0.093, 4.751, 7.319], [1.923, 0.928, 8.051], [5.979, 7.549, 1.213], [8.23, 8.752, 3.041], [9.17, 4.317, 10.138], [10.015, 6.179, 2.395], [3.146, 1.828, 0.041], [9.563, 1.262, 8.28], [7.325, 5.316, 5.796]], "Sn": [[3.711, 3.597, 9.616], [7.934, 1.516, 7.051], [3.54, 0.894, 1.767], [2.627, 9.674, 7.571], [5.785, 10.064, 9.781], [5.845, 3.944, 6.668], [9.476, 4.532, 1.479], [10.288, 7.706, 9.211], [9.232, 5.933, 6.548], [9.042, 0.232, 10.065], [10.353, 1.176, 2.092], [8.408, 10.482, 4.087], [9.895, 8.186, 1.99], [5.41, 4.199, 1.87], [5.994, 6.695, 4.975], [0.336, 1.165, 6.79], [5.336, 1.873, 4.141], [2.01, 6.036, 0.591], [7.661, 8.75, 7.363], [2.427, 8.966, 0.01], [7.267, 3.724, 9.834], [1.868, 6.082, 7.439], [0.955, 6.169, 3.867], [7.099, 6.9, 10.358]], "Zn": [[4.956, 9.638, 5.08], [1.859, 0.591, 4.328], [10.512, 8.589, 5.59], [1.437, 1.641, 9.813], [3.389, 4.731, 4.644], [0.162, 4.21, 9.185], [3.347, 1.924, 6.748], [0.012, 3.409, 4.704], [4.764, 6.807, 8.18], [2.108, 3.449, 2.105], [6.861, 1.463, 1.406], [4.269, 7.234, 2.242], [6.491, 9.166, 2.162]]}}, "structure_relaxed_by_dft": {"cubic_cell_side_angstrom": 10.635, "positions_angstrom": {"O": [[8.376, 0.837, 2.361], [1.079, 10.005, 6.13], [6.557, 2.814, 2.841], [4.663, 2.862, 7.978], [10.42, 0.209, 3.903], [6.256, 5.435, 9.277], [1.641, 2.119, 5.606], [0.371, 8.114, 3.761], [7.655, 1.76, 10.287], [6.585, 2.223, 5.744], [3.558, 4.654, 0.782], [1.634, 4.236, 3.783], [2.253, 6.133, 5.463], [0.268, 7.374, 7.16], [7.33, 4.909, 1.139], [6.181, 8.162, 8.951], [2.733, 9.731, 1.742], [8.981, 7.364, 0.215], [9.509, 2.178, 5.832], [10.414, 1.65, 0.115], [3.444, 5.368, 8.565], [7.456, 3.36, 7.857], [1.828, 3.342, 8.962], [4.334, 3.188, 5.345], [5.365, 0.151, 1.124], [0.978, 6.157, 9.38], [10.159, 9.966, 1.011], [3.962, 10.619, 6.438], [1.196, 9.187, 9.099], [7.473, 9.754, 0.152], [6.803, 0.042, 8.098], [4.852, 5.694, 6.336], [10.012, 5.315, 4.829], [0.85, 4.407, 0.884], [1.661, 1.534, 2.447], [3.114, 7.76, 7.545], [3.827, 9.893, 9.391], [5.512, 3.193, 0.067], [6.372, 0.042, 4.02], [9.175, 9.324, 8.672], [0.825, 7.772, 0.667], [8.682, 7.804, 5.829], [3.822, 0.478, 3.818], [6.023, 8.27, 6.264], [8.516, 6.801, 8.318], [3.492, 7.323, 0.119], [9.852, 3.078, 2.759], [5.191, 8.124, 3.768], [2.465, 6.507, 2.527], [8.406, 10.369, 6.093], [4.053, 2.769, 2.578], [5.056, 5.44, 3.453], [0.09, 4.732, 7.301], [1.925, 0.921, 8.064], [5.98, 7.547, 1.209], [8.227, 8.734, 3.04], [9.163, 4.321, 10.128], [10.013, 6.175, 2.382], [3.157, 1.812, 0.03], [9.561, 1.265, 8.279], [7.321, 5.307, 5.783]], "Sn": [[3.712, 3.594, 9.616], [7.932, 1.522, 7.044], [3.541, 0.897, 1.77], [2.623, 9.669, 7.576], [5.781, 10.07, 9.771], [5.838, 3.947, 6.667], [9.471, 4.525, 1.477], [10.28, 7.702, 9.192], [9.226, 5.934, 6.542], [9.044, 0.234, 10.061], [10.349, 1.177, 2.096], [8.405, 10.464, 4.081], [9.893, 8.183, 1.985], [5.414, 4.201, 1.877], [5.992, 6.687, 4.971], [0.346, 1.178, 6.798], [5.337, 1.862, 4.15], [2.009, 6.033, 0.588], [7.652, 8.76, 7.351], [2.415, 8.967, 0.017], [7.267, 3.718, 9.83], [1.867, 6.066, 7.437], [0.953, 6.171, 3.865], [7.102, 6.904, 10.345]], "Zn": [[4.935, 9.618, 5.079], [1.854, 0.598, 4.329], [10.509, 8.591, 5.585], [1.438, 1.638, 9.823], [3.381, 4.723, 4.638], [0.159, 4.19, 9.176], [3.351, 1.929, 6.756], [10.634, 3.422, 4.721], [4.76, 6.821, 8.171], [2.112, 3.455, 2.109], [6.857, 1.475, 1.409], [4.267, 7.237, 2.234], [6.469, 9.175, 2.175]]}}, "run_times": ["r²SCAN response to a field in our DFT code, 4 runs (98 to 101 atoms): 26 to 29 s each on one H100."]}